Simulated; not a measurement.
{"formula": "CrH2", "space_group": "I4/mmm", "property": "shifts of the vibrations at Γ with pressure", "method": {"name": "harmonic modes at Γ, from force constants by displacements in r²SCAN, in cells with 2% less and more volume, with the shape and atoms relaxed, in the same magnetic order", "program": "The DFT code, with our own scripts for the modes and their slopes", "known_error": "In our only test on a metal, Sb, the slope was nearly twice the measured one, while in 14 insulators without moments, half of 62 measured slopes, all under 10 cm⁻¹ per GPa, were met within 0.4."}, "notes": ["A Grüneisen parameter is −d ln ν/d ln V, and a slope is that times the frequency over the bulk modulus, both at zero pressure and 0 K.", "In our tests on 20 non-magnetic metals in r²SCAN, 1.5 times the k-points along each axis changed the highest line's Grüneisen parameter by 3% or less in 18, and by 10 and 14% in the other two.", "In our tests, two codes' Grüneisen parameters differed by up to 0.15 for lines above 170 cm⁻¹, and mostly by up to 0.4 for those from 90 to 150, and none under 90 was compared.", "The k-points can move a metal's low modes far: in our tests a denser mesh raised one by half in one metal, and made a large imaginary one real in another.", "The remaining notes are on the crystal's structure and ground state.", "r²SCAN can give a metal moments that are too large, or that the real one lacks, and can choose the wrong order."], "caution": "Some of these results are doubtful; see the notes after them.", "values": {"highest_mode_slope_cm-1_per_GPa": 13.4, "highest_mode_gruneisen_parameter": 1.15, "least_gruneisen_parameter_of_modes_from_50_cm-1": null, "modes": [{"frequency_cm-1": 571, "symmetry": "A2u", "allowed_in": "infrared", "gruneisen_parameter": 2.23, "slope_cm-1_per_GPa": 12.7, "kinetic_energy_and_motion": "H 96%"}, {"frequency_cm-1": 991, "symmetry": "Eu", "allowed_in": "infrared", "gruneisen_parameter": 1.53, "slope_cm-1_per_GPa": 15.2, "kinetic_energy_and_motion": "H 96%"}, {"frequency_cm-1": 1030, "symmetry": "B1g", "allowed_in": "Raman", "gruneisen_parameter": null, "slope_cm-1_per_GPa": null, "kinetic_energy_and_motion": "H 100%"}, {"frequency_cm-1": 1161, "symmetry": "Eg", "allowed_in": "Raman", "gruneisen_parameter": 1.15, "slope_cm-1_per_GPa": 13.4, "kinetic_energy_and_motion": "H 100%"}], "bulk_modulus_GPa": 100, "percent_change_of_axes_for_1_percent_of_volume": {"a": 0.33, "c": 0.34}}, "structure": {"cell": {"a": 3.12, "c": 4.142}, "sites": [["Cr", "2a", 0, 0, 0], ["H", "4d", 0, 0.5, 0.25]], "relaxed_in": "r²SCAN", "starting_structure": "a calculated one from the Materials Project"}, "ground_state": {"method": "r²SCAN", "program": "dft", "energy_above_hull_meV_per_atom": 0, "magnetic_order": "antiferromagnetic"}, "notes_on_the_results": {"notes": ["The line at 1030 cm⁻¹ moves too unevenly on the two sides to have a single slope. Squeezing and stretching give Grüneisen parameters of 0.00 and 0.36. Any other figure for such a line is the mean of the two sides', and counts as no value.", "If it's really a metal, free electrons largely hide the infrared lines.", "A separate calculation of its harmonic spectrum, by frozen waves, found no imaginary mode at its own wavevectors.", "The remaining notes are on the crystal's structure and ground state.", "The crystal's relaxation began in space group Fm-3m with 3 atoms in the primitive cell, and didn't keep that symmetry.", "Against the structure on which the magnetic orders were first compared, the lowest one's relaxation strains the crystal by up to 4.6%."]}, "run_times": {"this_property": ["r²SCAN relaxation in a fixed cell, 5 runs (6 atoms, 2,048 k-points, spin-polarised, 1 step): 4 to 6 s each on 16 vCPUs (AMD EPYC), summing to 26 s.", "r²SCAN finite-difference Γ-point phonons with their ground state, 3 runs (6 atoms, 2,048 k-points, spin-polarised): 55 to 77 s each on 16 vCPUs (Intel Xeon), summing to 3.2 min.", "Together these used 59 vCPU-minutes."]}}